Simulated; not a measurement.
{"formula": "Cu3NiSe4", "space_group": "I-42m", "property": "band gap", "method": {"name": "HSE06, without phonons or spin–orbit coupling", "program": "dft", "known_error": "In our tests HSE06 left no gap in two magnets that are measured to have one of about 1 eV or more."}, "notes": ["The calculation keeps the crystal's symmetry, so it could miss a gap that needs orbitals or charges to order, or atoms to pair.", "The remaining notes are on the crystal's structure and ground state.", "A non-collinear magnetic order, of which none was calculated, may be lower.", "Without a U, r²SCAN can turn an insulating sulfide or selenide with moments into a metal, as r²SCAN did GaV₄S₈ in our tests, though most such metals had no gap in HSE06 either.", "r²SCAN can give a metal moments that are too large, or that the real one lacks, and can choose the wrong order."], "caution": "The crystal's structure or ground state is in some doubt; see the notes after the results.", "values": {"band_gap_eV": 0.0}, "structure": {"cell": {"a": 5.421, "c": 10.849}, "sites": [["Cu", "2a", 0, 0, 0], ["Cu", "4d", 0, 0.5, 0.25], ["Ni", "2b", 0, 0, 0.5], ["Se", "8i", 0.2443, 0.2443, 0.3775]], "relaxed_in": "r²SCAN", "starting_structure": "a calculated one from the Open Quantum Materials Database"}, "ground_state": {"method": "r²SCAN", "program": "dft", "energy_above_hull_meV_per_atom": 47, "band_gap_eV": 0.0, "magnetic_order": "antiferromagnetic", "kind_of_order_is_decided_in_this_method": false}, "notes_on_the_results": {"notes": ["The remaining notes are on the crystal's structure and ground state.", "The magnetic order is undecided, since the lowest states are too close to rank with confidence.", "In its magnetic order, a distortion strains the crystal by up to 0.4% and shifts atoms by up to 0.03 Å, which is averaged out in the structure that is given."]}, "run_times": {"this_property": ["HSE06 single point with band energies (16 atoms, 48 k-points, bands at 13 k-points, spin-polarised): 5.2 min on 16 vCPUs (AMD EPYC).", "PBEsol+U single point (16 atoms, 8 k-points, spin-polarised): 16 s on 4 vCPUs (AMD EPYC).", "HSE06 single point (16 atoms, 48 k-points, spin-polarised): 2.5 min on 16 vCPUs (AMD EPYC).", "Together these used 2.1 vCPU-hours."]}}